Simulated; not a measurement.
{"formula": "KNaWS4", "space_group": "P2_1/m", "property": "relaxed structure and formation energy", "method": {"name": "r²SCAN+rVV10", "program": "dft"}, "notes": ["A learned potential took the relaxation's first steps, and DFT finished it. No distortion of lower symmetry was looked for, except any that an order of spins or orbitals brings, so the crystal may be unstable against one.", "The values with spin–orbit coupling rest on a further run, with no atom moved. All the others leave it out.", "The hull is built from a list of measured and predicted phases of these elements, in the same method. Most of those were relaxed by a learned potential and then loosely by DFT, which in a few left the potential's cell as it was.", "In our tests the cohesive energies of 22 transition metals missed by 0.4 eV per atom on average, and a compound carries its elements' errors in proportion.", "A label such as S1 counts that element's sites, in the structure's order.", "The formation energy is relative to bcc K, bcc Na, bcc W and orthorhombic S₈.", "Our list of phases has no other structure of this formula, so none was compared.", "The gap in r²SCAN+rVV10 is typically 20 to 30% too narrow, by our tests."], "values": {"formation_energy_eV_per_atom": -1.054, "energy_above_hull_meV_per_atom": 0, "cohesive_energy_eV_per_atom": 4.31, "band_gap_eV": 1.98, "gap_is_direct": false, "least_direct_gap_eV": 2.01, "density_g_per_cm3": 3.37, "volume_Å3_per_atom": 26.31, "magnetic_order": "none", "formation_energy_with_spin_orbit_eV_per_atom": -1.046, "band_gap_with_spin_orbit_eV": 1.98, "least_direct_gap_with_spin_orbit_eV": 2.01, "dimensions_of_bonding": 3, "is_polar": false, "nearest_neighbours_Å": {"W–S": 2.18, "Na–S": 2.92, "K–S": 3.16}, "neighbours": {"K": "8 S at 3.16 to 3.55 Å", "Na": "8 S (6 at 2.92 to 3.07 and 2 at 3.60 Å) and 2 W at 3.47 and 3.52 Å [1 more S at 3.98 Å]", "W": "4 S (1 at 2.18, 2 at 2.19 and 1 at 2.20 Å) [WS₄ tetrahedron, angles 105 to 112°]", "S1": "1 W at 2.18 Å, 3 Na (1 at 2.92 and 2 at 3.60 Å) and 1 K at 3.16 Å", "S2": "1 W at 2.20 Å, 1 Na at 2.93 Å and 3 K (1 at 3.19 and 2 at 3.55 Å)", "S3": "1 W at 2.19 Å, 2 Na at 2.97 and 3.07 Å and 2 K at 3.27 and 3.35 Å"}, "shortest_distances_of_other_pairs_Å": {"K–W": 3.81}, "lowest_mixture_of_other_formulas": [{"formula": "K2WS4", "space_group": "Pnma", "share_of_atoms": 0.5, "formation_energy_eV_per_atom": -1.136, "structure_is_from": "the Materials Project"}, {"formula": "Na2S2", "space_group": "P6_3/mmc", "share_of_atoms": 0.286, "formation_energy_eV_per_atom": -1.01, "structure_is_from": "the Materials Project"}, {"formula": "WS2", "space_group": "P6_3/mmc", "share_of_atoms": 0.214, "formation_energy_eV_per_atom": -0.916, "structure_is_from": "the Materials Project"}], "energy_above_that_mixture_meV_per_atom": -1}, "structure": {"cell": {"a": 6.61, "b": 6.852, "c": 8.544, "beta": 107.89}, "sites": [["K", "2e", 0.2254, 0.25, 0.4304], ["Na", "2e", 0.2706, 0.25, 0.9517], ["W", "2e", 0.7109, 0.25, 0.8121], ["S", "2e", 0.9012, 0.25, 0.0705], ["S", "2e", 0.9104, 0.25, 0.6478], ["S", "4f", 0.5014, 0.0042, 0.2377]], "relaxed_in": "r²SCAN+rVV10", "before_relaxation": {"source": "a calculated one from the Alexandria database", "space_group": "P2_1/m", "cell": {"a": 6.782, "b": 7.02, "c": 8.769, "beta": 107.46}, "sites": [["K", "2e", 0.2274, 0.25, 0.4312], ["Na", "2e", 0.2733, 0.25, 0.9528], ["W", "2e", 0.7178, 0.25, 0.8145], ["S", "2e", 0.9017, 0.25, 0.0671], ["S", "2e", 0.9175, 0.25, 0.6554], ["S", "4f", 0.4901, 0.0005, 0.2344]]}}, "notes_on_the_results": {"notes": ["Through its 8 S, Na shares edges with 4 Na and 4 W, and corners with 2 Na. Through its 4 S, W shares edges with 4 Na. That count leaves out K.", "The relaxed crystal is itself among the listed phases, one from Alexandria.", "No moments survive from a start with parallel spins.", "The band gap is indirect, from a point near k = (0.37, 0, −0.3) to Γ. The least direct gap lies at Γ. Here k is in the reciprocal axes of the conventional cell."], "on_the_method": {"known_error": "On compounds with a large volume per atom in our tests, it missed measured formation enthalpies by 0.06 eV per atom and volumes by 1.7% on average. Its competing phases and elements may have used any of our builds. Put on one zero, their energies agreed within 0.13 meV per atom in nine of ten, but about one magnetic run in fifty ended in another state."}}, "run_times": {"relaxation_and_ground_state": ["The learned potential PET-MAD, first guess at the structure, which DFT may not use (14 atoms): 19 s on 4 vCPUs (AMD EPYC).", "r²SCAN+rVV10 single point, 2 runs (14 atoms): 7 s (3×3×3 k-mesh) and 29 s (24 k-points, spin-polarised) on 4 vCPUs (Intel Xeon).", "r²SCAN+rVV10 single point (14 atoms, 120 k-points): 12 s on 16 vCPUs (Intel Xeon).", "r²SCAN+rVV10 relaxation (14 atoms, 24 k-points, 7 steps): 14 s on 16 vCPUs (Intel Xeon).", "r²SCAN+rVV10 single point with band energies, 2 runs (14 atoms, 24 k-points): 5 s (bands at 25 k-points) and 15 s (bands at 85 k-points) on 16 vCPUs (Intel Xeon).", "r²SCAN+rVV10 single point with band energies (14 atoms, 24 k-points, bands at 10 k-points): 14 s on 4 vCPUs (Intel Xeon).", "r²SCAN+rVV10+SOC single point with band energies (14 atoms, 3×3×3 k-mesh, bands at 14 k-points): 24 s on 16 vCPUs (Intel Xeon).", "Together these used 23 vCPU-minutes."]}}